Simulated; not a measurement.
{"formula": "Na3YNp2Se6", "space_group": "C2/m", "property": "relaxed structure and formation energy", "method": {"name": "r²SCAN+rVV10", "program": "dft", "known_error": "On compounds of Pa to Cm in our tests, with or without rVV10, it missed over 50 measured formation enthalpies by 0.07 to 0.08 eV per atom and 147 volumes by 2.2% on average."}, "notes": ["A learned potential took the relaxation's first steps, and DFT finished it. No distortion of lower symmetry was looked for, except any that an order of spins or orbitals brings, so the crystal may be unstable against one.", "The values with spin–orbit coupling rest on a further run, with no atom moved and the spins started along c. All the others leave it out. With Pa to Cm we haven't tested the coupling's effect on the formation energy against measurement, and it can differ much between functionals and between programs.", "The hull is built from a list of measured and predicted phases of these elements, in the same method. Most of those were relaxed by a learned potential and then loosely by DFT, which in a few left the potential's cell as it was.", "In our tests the cohesive energies of 22 transition metals missed by 0.4 eV per atom on average, and a compound carries its elements' errors in proportion.", "In our tests the cohesive energies of Th to Cm missed by up to 1 eV per atom.", "A label such as Na1 counts that element's sites, in the structure's order.", "The formation energy is relative to bcc Na, hcp Y (ferromagnetic in r²SCAN+rVV10, unlike the real metal; the moments lower that metal by about 40 meV per Y atom), α-Np and trigonal Se.", "Our list of phases has no other structure of this formula, so none was compared.", "A partly filled 5f shell has several states in r²SCAN, and a calculation can end in one that is up to 0.1 eV per atom above the lowest, with another gap and another ranking of the magnetic orders.", "The moments on neptunium are the spins alone, without the orbital moment, which opposes the spin and is usually as large or larger. The real moments on neptunium, and their order, may be quite different, or they may vanish.", "Neptunium has no stable isotope, so this crystal is radioactive.", "With spin–orbit coupling a gap in r²SCAN+rVV10 is usually too narrow, so it needn't be nearer the real one than the gap without.", "r²SCAN+rVV10 can choose the wrong magnetic order, or give one to a crystal that really has none."], "values": {"formation_energy_eV_per_atom": -1.819, "energy_above_hull_meV_per_atom": 1, "cohesive_energy_eV_per_atom": 4.63, "band_gap_eV": 0.73, "gap_is_direct": false, "least_direct_gap_eV": 0.91, "density_g_per_cm3": 5.85, "volume_Å3_per_atom": 26.17, "magnetic_order": "ferromagnetic", "kind_of_order_is_decided_in_this_method": null, "net_moment_μB_per_formula_unit": 8.0, "formation_energy_with_spin_orbit_eV_per_atom": -1.785, "band_gap_with_spin_orbit_eV": 0.5, "dimensions_of_bonding": 3, "is_polar": false, "nearest_neighbours_Å": {"Y–Se": 2.88, "Np–Se": 2.93, "Na–Se": 3.0}, "neighbours": {"Na1": "6 Se (4 at 3.00 and 2 at 3.06 Å) [NaSe₆ octahedron, angles 87 to 93°]", "Na2": "6 Se (2 at 3.00, 2 at 3.01 and 2 at 3.05 Å) [NaSe₆ octahedron, angles 86 to 93°]", "Y": "6 Se at 2.88 Å [YSe₆ octahedron]", "Np": "6 Se (2 at 2.93 and 4 at 2.94 Å) [NpSe₆ octahedron, angles 86 to 92°]", "Se1": "1 Y at 2.88 Å, 2 Np at 2.93 Å and 3 Na (2 at 3.01 and 1 at 3.06 Å)", "Se2": "1 Y at 2.88 Å, 2 Np at 2.94 Å and 3 Na (2 at 3.00 and 1 at 3.05 Å)"}, "lowest_mixture_of_other_formulas": [{"formula": "NaNpSe2", "space_group": "R-3m", "share_of_atoms": 0.667, "formation_energy_eV_per_atom": -1.734, "structure_is_from": "OQMD"}, {"formula": "NaYSe2", "space_group": "R-3m", "share_of_atoms": 0.333, "formation_energy_eV_per_atom": -1.995, "structure_is_from": "the Materials Project"}], "energy_above_that_mixture_meV_per_atom": 1}, "structure": {"cell": {"a": 7.263, "b": 12.598, "c": 7.282, "beta": 109.48}, "sites": [["Na", "2a", 0, 0, 0], ["Na", "4g", 0, 0.3325, 0], ["Y", "2d", 0, 0.5, 0.5], ["Np", "4h", 0, 0.1661, 0.5], ["Se", "4i", 0.252, 0, 0.737], ["Se", "8j", 0.2424, 0.3367, 0.7371]], "relaxed_in": "r²SCAN+rVV10", "before_relaxation": {"source": "a calculated one from the Alexandria database", "space_group": "C2/m", "cell": {"a": 7.241, "b": 12.542, "c": 7.395, "beta": 109.05}, "sites": [["Na", "2a", 0, 0, 0], ["Na", "4g", 0, 0.334, 0], ["Y", "2d", 0, 0.5, 0.5], ["Np", "4h", 0, 0.1667, 0.5], ["Se", "4i", 0.2451, 0, 0.7311], ["Se", "8j", 0.2431, 0.3341, 0.7314]]}}, "notes_on_the_results": {"notes": ["Through its 6 Se, each Na shares edges with 6 Na, 2 Y and 4 Np, and corners with 2 Y and 4 Np. Through its 6 Se, Y shares edges with 6 Na and 6 Np, and corners with 6 Na. Through its 6 Se, Np shares edges with 6 Na, 3 Y and 3 Np, and corners with 6 Na.", "The band gap is indirect, from Γ to the zone-boundary point k = (0, 1, 0). Both edges of the gap belong to the majority spin. The least direct gap within one spin lies at the zone-boundary point k = (0, 1, 0). r²SCAN puts the filled 5f levels of neptunium too high and the empty ones too low, so the real gap may be much wider than r²SCAN's. Here k is in the reciprocal axes of the conventional cell.", "A run with spin–orbit coupling can settle in several states, so it was started both afresh and from the saved density of a run without the coupling. The start from the density gives the values with the coupling, since it ended 172 meV per Np atom below the fresh start, which had a gap of 0.10 eV. These starts can't rule out a still lower state. Each run that read the density was on the DFT code, and its time includes a repeat of the run that saved it."]}, "run_times": {"relaxation_and_ground_state": ["The learned potential PET-OMat, first guess at the structure, which DFT may not use (12 atoms): 10 s on 4 vCPUs (Intel Xeon).", "r²SCAN+rVV10 single point (12 atoms, 36 k-points, spin-polarised): 79 s on 4 vCPUs (Intel Xeon).", "r²SCAN+rVV10 single point, 18 runs (spin-polarised): from 31 s (12 atoms, 4×4×4 k-mesh, light settings) to 36 min (24 atoms, 75 k-points) on 16 vCPUs (Intel Xeon), summing to 2.0 h.", "r²SCAN+rVV10 relaxation, with its SCF unconverged, 2 runs (spin-polarised): 2.4 min (12 atoms, 4×4×4 k-mesh) and 7.6 min (24 atoms, 30 k-points) on 16 vCPUs (Intel Xeon).", "r²SCAN+rVV10 relaxation (12 atoms, 4×4×4 k-mesh, spin-polarised, 6 steps): 14 min on 16 vCPUs (Intel Xeon).", "r²SCAN+rVV10 relaxation (24 atoms, 30 k-points, spin-polarised, 2 steps): 12 min on 32 vCPUs (Intel Xeon).", "r²SCAN+rVV10 single point with band energies, 3 runs (12 atoms, spin-polarised): from 1.8 min (36 k-points, bands at 13 k-points) to 4.1 min (150 k-points, bands at 17 k-points) on 16 vCPUs (Intel Xeon), summing to 9.2 min.", "r²SCAN+rVV10+SOC single point with band energies, 2 runs (12 atoms, 36 k-points): 6.2 min (bands at 13 k-points) and 21 min (with a search for the band edges over many further k-points) on 16 vCPUs (Intel Xeon).", "r²SCAN+rVV10+SOC single point with band energies, 2 runs (12 atoms, 36 k-points): 13 min (bands at 13 k-points) and 44 min (with a search for the band edges over many further k-points) on 4 vCPUs (Intel Xeon).", "Together these used 59 vCPU-hours."]}}